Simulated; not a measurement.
{"formula": "YI3", "space_group": "R-3", "property": "spin–orbit splittings at the band edges", "method": {"name": "r²SCAN with spin–orbit coupling", "program": "dft", "known_error": "In our tests on 11 semiconductors with no atom heavier than tellurium, r²SCAN's split-off energies were typically 5% under the measured ones (in Carrier and Wei, arXiv:cond-mat/0403409), while its gaps are usually too narrow, and its spin splittings have had only one test against measurement (Sakano et al., arXiv:1205.3005)."}, "notes": ["The bands, and so the gap, were made self-consistent with spin–orbit coupling, with no atom moved.", "The crystal has an inversion, which with time reversal keeps every level twofold, so no band's spins are split.", "Coordinates of k are in the reciprocal axes of the conventional cell.", "The remaining notes are on the crystal's structure and ground state.", "The gap of a halide in r²SCAN+rVV10 is typically 25 to 35% too narrow, by our tests.", "With spin–orbit coupling a gap in r²SCAN+rVV10 is usually too narrow, so it needn't be nearer the real one than the gap without."], "caution": "Some of these results are doubtful; see the notes after them.", "values": {"r²SCAN_gap_without_the_coupling_eV": 3.11, "r²SCAN_gap_with_the_coupling_eV": 2.8, "valence_top_at": "Γ", "conduction_bottom_at": "near k = (0.5, 0, 0.25)", "valence_spin_splitting_meV": 0, "valence_spin_splitting_coefficient_α_eV_Å": 0, "conduction_spin_splitting_meV": 0, "conduction_spin_splitting_coefficient_α_eV_Å": 0}, "structure": {"cell": {"a": 7.493, "c": 20.812}, "sites": [["Y", "6c", 0, 0, 0.1663], ["I", "18f", 0.0009, 0.3423, 0.4158]], "relaxed_in": "r²SCAN+rVV10", "starting_structure": "a measured one from the Crystallography Open Database"}, "ground_state": {"method": "r²SCAN+rVV10", "program": "dft", "energy_above_hull_meV_per_atom": 0, "magnetic_order": "none"}, "notes_on_the_results": {"notes": ["Without the coupling, the valence edge at Γ has three levels within 108 meV. With it, the second pair of levels there lies 76 meV lower than the first, and the third 529 meV lower. The closest fit to one threefold level has a split-off energy of 484 meV. That doesn't count as a value, since without the coupling another level lies only 216 meV beyond them, and may be among those pairs.", "Without the coupling, the conduction edge isn't a threefold level that lies clear of the other bands, so it gets no split-off energy."]}, "run_times": {"this_property": ["r²SCAN single point, 2 runs (8 atoms): 7 s (3×3×3 k-mesh) and 9 s (5×5×5 k-mesh) on 4 vCPUs (AMD EPYC).", "r²SCAN single point with band energies, 4 runs (8 atoms, 3×3×3 k-mesh): from 7 s (bands at 15 k-points) to 16 s (bands at 51 k-points) on 4 vCPUs (AMD EPYC), summing to 47 s.", "r²SCAN+SOC single point with band energies (8 atoms, 3×3×3 k-mesh, with a search for the band edges over many further k-points): 10 s on 16 vCPUs (AMD EPYC).", "Together these used 6.9 vCPU-minutes."]}}